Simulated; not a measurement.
{"formula": "Mg4PtSn", "space_group": "C2/c", "property": "Bader charges", "method": {"name": "r²SCAN, with Bader's analysis of the density", "program": "our DFT code", "known_error": "In our tests on over 100 crystals, our DFT code's and VASP's mean charges of an element differed by 0.01 e in the median, and by about 0.3 e at most, in perchlorates, where our DFT code's match a calculation with all the electrons."}, "notes": ["A Bader charge is not an oxidation state: in a salt it's usually smaller, and in an alloy it also counts how the atoms share the space.", "Our own script averages the atoms' charges, and gives any maximum of the density on a bond between two like atoms of a non-metal or metalloid to those atoms.", "Electrons between the atoms, as in an electride, count as an atom's unless the density has a maximum there.", "The values leave out spin–orbit coupling."], "values": {"mean_charges_e": {"Mg": 1.46, "Pt": -3.06, "Sn": -2.77}, "mean_basin_volumes_Å3": {"Mg": 8.6, "Pt": 40.8, "Sn": 56.2}}, "structure": {"cell": {"a": 7.958, "b": 12.558, "c": 5.534, "beta": 108.27}, "sites": [["Mg", "8f", 0.1082, 0.1693, 0.0473], ["Mg", "8f", 0.2149, 0.4273, 0.3682], ["Pt", "4e", 0, 0.0031, 0.25], ["Sn", "4e", 0, 0.6316, 0.25]], "relaxed_in": "r²SCAN", "starting_structure": "a calculated one from the Alexandria database"}, "ground_state": {"method": "r²SCAN", "program": "our DFT code", "energy_above_hull_meV_per_atom": 67, "magnetic_order": "none"}, "run_times": {"this_property": ["Our DFT code, r²SCAN single point with Bader charges (12 atoms, 384 k-points): 18 s on 16 vCPUs (AMD EPYC)."]}}